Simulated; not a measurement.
{"formula": "BaCa(CO3)2", "space_group": "P2_1/m", "property": "Seebeck coefficient against doping and temperature", "of": {"carriers": "holes"}, "method": {"name": "Boltzmann equation at a constant relaxation time, on HSE06's bands with spin–orbit coupling, as our own script fitted them to its levels and r²SCAN's", "program": "The DFT code and BoltzTraP2 26.3.1", "known_error": "In our only tests with gaps over 1 eV in r²SCAN, on three oxides and TiCoSb, whose gaps reach 2.2 eV, it fell short of all 14 measured coefficients, typically by a third."}, "notes": ["BoltzTraP2 interpolated the bands from 164 k-points that symmetry leaves distinct, and misses further points near the edges by about 1 meV.", "Each mass is that of one parabolic band with as many holes and the same conductivity or Seebeck coefficient.", "While one sign of carrier conducts, the coefficient depends on how the relaxation time changes with energy, and not on its length. The second set of values has scattering in proportion to the density of states, which in doped crystals missed measurements by more, nearly always falling short, and sometimes had the wrong sign.", "Doping only moves the Fermi level in the static crystal's bands, which is crude at 10²¹ per cm³. Phonon drag and polarons are left out, and whether the crystal can be so doped or so heated isn't calculated.", "The remaining notes are on the crystal's structure and ground state.", "The gap in r²SCAN is typically 20 to 30% too narrow, by our tests."], "caution": "Some of these results are doubtful; see the notes after them.", "structure": {"cell": {"a": 6.541, "b": 5.249, "c": 8.093, "beta": 106.22}, "sites": [["Ba", "2e", 0.2102, 0.25, 0.3518], ["Ca", "2e", 0.3038, 0.25, 0.8767], ["C", "2e", 0.7478, 0.25, 0.399], ["C", "2e", 0.7531, 0.25, 0.8854], ["O", "2e", 0.6402, 0.25, 0.5086], ["O", "2e", 0.9374, 0.25, 0.8638], ["O", "4f", 0.1923, 0.5382, 0.6538], ["O", "4f", 0.3475, 0.5394, 0.1063]], "relaxed_in": "r²SCAN", "starting_structure": "a calculated one from the Materials Project"}, "values": {"net_doping_per_cm3": [1e+18, 1e+19, 1e+20, 1e+21], "seebeck_coefficient_microvolt_per_K": {"300 K": [645, 447, 252, 79], "600 K": [723, 524, 327, 142], "900 K": [770, 572, 374, 183]}, "seebeck_coefficient_with_scattering_by_density_of_states_microvolt_per_K": {"300 K": [603, 405, 216, 59], "600 K": [684, 486, 289, 102], "900 K": [726, 528, 330, 137]}, "seebeck_coefficient_by_axis_microvolt_per_K": {"best conducting": {"300 K": [653, 455, 259, 83], "600 K": [729, 531, 333, 146], "900 K": [774, 575, 377, 185]}, "second": {"300 K": [637, 439, 244, 72], "600 K": [712, 514, 317, 132], "900 K": [760, 562, 365, 176]}, "third": {"300 K": [606, 408, 211, 63], "600 K": [714, 516, 322, 173], "900 K": [791, 593, 397, 213]}}, "conductivity_over_relaxation_time_1e18_per_ohm_m_s": {"300 K": [0.0098, 0.098, 0.96, 8.4], "600 K": [0.0085, 0.085, 0.84, 7.6], "900 K": [0.0074, 0.074, 0.74, 6.8]}, "conductivity_over_relaxation_time_by_axis_1e18_per_ohm_m_s": {"best conducting": {"300 K": [0.017, 0.17, 1.7, 16], "600 K": [0.016, 0.16, 1.6, 15], "900 K": [0.014, 0.14, 1.4, 13]}, "second": {"300 K": [0.011, 0.11, 1.1, 8.5], "600 K": [0.0087, 0.087, 0.86, 7.4], "900 K": [0.0073, 0.072, 0.72, 6.4]}, "third": {"300 K": [0.0013, 0.013, 0.12, 0.62], "600 K": [0.00087, 0.0087, 0.084, 0.71], "900 K": [0.00079, 0.0079, 0.079, 0.74]}}, "fermi_level_below_the_valence_band_top_eV": {"300 K": [-0.13, -0.07, -0.01, 0.1], "600 K": [-0.32, -0.2, -0.08, 0.08], "900 K": [-0.53, -0.35, -0.17, 0.04]}, "conductivity_mass_in_electron_masses": {"300 K": [2.9, 2.9, 2.9, 3.4], "600 K": [3.3, 3.3, 3.4, 3.7], "900 K": [3.8, 3.8, 3.8, 4.1]}, "seebeck_mass_in_electron_masses": {"300 K": [3.2, 3.2, 3.2, 2.7], "600 K": [3.0, 3.0, 2.9, 2.8], "900 K": [2.8, 2.8, 2.8, 2.8]}, "highest_power_factor_over_relaxation_time_1e10_W_per_m_K2_s": {"300 K": 7.5, "600 K": 16, "900 K": 23}, "doping_at_that_power_factor_per_cm3": {"300 K": 3e+20, "600 K": 8e+20, "900 K": 1e+21}, "seebeck_coefficient_at_that_power_factor_microvolt_per_K": {"300 K": 162, "600 K": 162, "900 K": 183}, "gap_of_these_bands_eV": 6.72}, "ground_state": {"method": "r²SCAN", "program": "dft", "energy_above_hull_meV_per_atom": 0, "magnetic_order": "none"}, "notes_on_the_results": {"notes": ["The bands are r²SCAN's, corrected by a fit to HSE06's own levels at 38 k-points. Near the edges the fit misses a point that is left out of it by about 6 meV, on average.", "The bands have a gap of 6.72 eV, against a gap of 5.40 eV in r²SCAN with spin–orbit coupling.", "Within 0.3 eV of their top, the valence bands have maxima at the zone-boundary point k = (0.5, 0, 0) (one valley) and at the zone-boundary point k = (0.5, 0, −0.5) (one valley, 0.20 eV lower). Here k is in the reciprocal axes of the conventional cell. Valleys with a barrier of under 15 meV between them count as one.", "The values without an axis are for grains of all orientations side by side. In so low a symmetry the axes are the conductivity's principal ones, which are found anew at each doping and temperature. It can conduct under 5% as well along the third as it does at best, so the coefficient there is of little use.", "The highest power factor is sought among the dopings of 10¹⁷ to 10²¹ per cm³ that give the coefficient the carriers' own sign, and leave the Fermi level within 0.5 eV of the gap. At 900 K it is still rising at one of those limits.", "The remaining notes are on the crystal's structure and ground state.", "The crystal's relaxation began in space group P2_1 with 20 atoms in the primitive cell, and ended within 0.03 Å of the higher symmetry of space group P2_1/m."]}, "run_times": {"this_property": ["r²SCAN+SOC single point with band energies, 5 runs (20 atoms, 36 k-points): from 14 s (bands at 8 k-points) to 42 s (bands at 71 k-points) on 16 vCPUs (AMD EPYC), summing to 2.2 min.", "Gaussian-process model of a hybrid's correction to the bands, 3 runs: 1 s each on 4 vCPUs (AMD EPYC), summing to 3 s.", "HSE06+SOC single point with band energies, 2 runs (20 atoms, 18 k-points, light settings): 2.0 min (bands at 12 k-points) and 2.6 min (bands at 18 k-points) on 16 vCPUs (AMD EPYC).", "BoltzTraP2, band interpolation and Boltzmann transport (20 atoms, 10 bands, 164 irreducible k-points): 4 s on 4 vCPUs (AMD EPYC).", "BoltzTraP2, band interpolation and search for valleys (20 atoms, 10 bands, 164 irreducible k-points): 2 s on 4 vCPUs (AMD EPYC).", "Together these used 1.8 vCPU-hours."]}}